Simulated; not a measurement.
{"formula": "La3PdSi3", "space_group": "C2/m", "property": "magnetic moments under pressure", "method": {"name": "r²SCAN, from cells of slightly less and more volume with the shape and atoms relaxed, at 0 K", "program": "dft", "known_error": "In our tests of r²SCAN on three strongly magnetic metals, the net moment's fall with pressure was within 12% of the measured one in two of them, but three times too small in YFe₂, and in 29 crystals whose d ln m/d ln V was 1 or more, another meta-GGA found no magnetic order in half, and typically differed by a factor of two in the rest."}, "notes": ["The remaining notes are on the crystal's structure and ground state.", "r²SCAN can give a metal moments that are too large, or that the real one lacks, and can choose the wrong order."], "caution": "The crystal's structure or ground state is in some doubt; see the notes after the results.", "structure": {"cell": {"a": 11.201, "b": 4.424, "c": 15.043, "beta": 113.14}, "sites": [["La", "4i", 0.088, 0, 0.3977], ["La", "4i", 0.1032, 0, 0.9247], ["La", "4i", 0.2669, 0, 0.2195], ["Pd", "4i", 0.214, 0, 0.6305], ["Si", "4i", 0.3919, 0, 0.4401], ["Si", "4i", 0.3973, 0, 0.9264], ["Si", "4i", 0.4367, 0, 0.7762]], "relaxed_in": "r²SCAN", "starting_structure": "a guess, made by putting other elements into a known structure and scaling its cell"}, "values": {"log_moment_slope_with_log_volume": 0.74, "hydrostatic_bulk_modulus_GPa": 73.6}, "ground_state": {"method": "r²SCAN", "program": "dft", "energy_above_hull_meV_per_atom": 9, "magnetic_order": "antiferromagnetic", "kind_of_order_is_decided_in_this_method": false}, "notes_on_the_results": {"notes": ["With 2% less and more volume (steps of 0.02 in ln V), and the shape and atoms relaxed, in the same magnetic order, the pressure changes by +1.53 and −1.42 GPa, which is a bulk modulus of 73.6 GPa. Each 1% of volume changes a by 0.35%, b by 0.31% and c by 0.42%, and the angles too.", "The integral of the spin density's size, which is 0.13 μB per atom, changes by −1.58% when squeezed and by +1.39% when stretched, so d ln m/d ln V is 0.74.", "The remaining notes are on the crystal's structure and ground state.", "The crystal's relaxation moved far from the starting structure.", "The magnetic order is undecided, since the lowest states are too close to rank with confidence."]}, "run_times": {"this_property": ["r²SCAN relaxation in a fixed cell, 7 runs (28 atoms, 150 k-points, spin-polarised): from 3.3 min (3 steps) to 6.6 min (7 steps) on 16 vCPUs (Intel Xeon), summing to 35 min."]}}